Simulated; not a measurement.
{"formula": "WC", "space_group": "P-6m2", "property": "the elastic constants, and the bulk, shear and Young's moduli, in a hybrid", "method": {"name": "small strains in a hybrid, starting from the crystal as relaxed in r²SCANh", "program": "dft", "run_in": "r²SCANh", "as_run": ["The DFT code strained the relaxed crystal in r²SCANh. Its stresses are corrected for a coarse k-mesh by runs of r²SCAN. r²SCAN has next to no gap there, so that correction is rough. With unscreened exchange a metal's shear constants may be further off."], "in_general": "The crystal is strained slightly along each independent direction, in the hybrid that relaxed it and its own magnetic order. Each cell's atoms are relaxed on a coarse k-mesh, and r²SCAN's change of stress on a fine one corrects for that, except in a magnetic or correlated insulator, or where a strain nearly closes r²SCAN's gap. The moduli are Hill's means at 0 K. The DFT code relaxes the crystal and each strained cell's atoms, and gives the stresses. Our own scripts combine them and fit the constants."}, "caution": "Some of these results are doubtful; see the notes after them.", "values": {"bulk_modulus_in_GPa": 418, "shear_modulus_in_GPa": 311, "Young's_modulus_in_GPa": 748}, "structure": {"cell": {"a": 2.905, "c": 2.83}, "sites": [["W", "1a", 0, 0, 0], ["C", "1d", "1/3", "2/3", 0.5]], "relaxed_in": "r²SCANh", "starting_structure": "a measured one from the Crystallography Open Database"}, "notes_on_the_results": {"notes": ["The DFT code strained the relaxed crystal in r²SCANh. Its stresses are corrected for a coarse k-mesh by runs of r²SCAN. r²SCAN has next to no gap there, so that correction is rough. With unscreened exchange a metal's shear constants may be further off.", "Elastic constants in GPa (atoms relaxed under strains of about 2%, x along a and y in the plane of a and b): C₁₁ = 767, C₁₂ = 251, C₁₃ = 176, C₃₃ = 1042, C₄₄ = 332.", "A polycrystal, by Hill's mean: bulk modulus 418 GPa, shear modulus 311 GPa, Young's modulus 748 GPa, Poisson's ratio 0.20.", "With 4,096 k-points on the coarse mesh in place of 2,744, the bulk and shear moduli are 418 and 311 GPa, and single strains' stiffnesses move by up to 1%.", "Held at the hybrid's lattice and not its own, and with its atoms relaxed, r²SCAN gives a bulk modulus of 417 GPa and a shear modulus of 302 GPa."], "on_the_method": {"caveats": ["With 4,096 k-points on the coarse mesh in place of 2,744, the bulk and shear moduli are 418 and 311 GPa, and single strains' stiffnesses move by up to 1%."]}}, "run_times": {"this_calculation": ["r²SCAN relaxation in a fixed cell for the elastic constants, 5 runs (2 atoms, 22,736 k-points): from 5 s (1 step) to 44 s (4 steps) on 16 vCPUs (AMD EPYC), summing to 1.8 min.", "r²SCANh relaxation in a fixed cell for the elastic constants, 4 runs (2 atoms, 14×14×14 k-mesh): from 66 s (1 step) to 7.1 min (4 steps) on 16 vCPUs, summing to 15 min.", "r²SCAN single point for the elastic constants, 10 runs (2 atoms): from 2 s (14×14×14 k-mesh) to 7 s (16×16×16 k-mesh) on 4 vCPUs (AMD EPYC), summing to 42 s.", "r²SCAN single point for the elastic constants, 2 runs (2 atoms, 22,736 k-points): 9 to 11 s each on 16 vCPUs (AMD EPYC).", "r²SCANh single point for the elastic constants, 4 runs (2 atoms, 16×16×16 k-mesh): 53 s to 4.2 min each on 16 vCPUs (AMD EPYC), summing to 10 min.", "Together these used 7.3 vCPU-hours."]}}